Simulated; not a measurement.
{"film": "amorphous Ga–Zn oxide (Ga:Zn = 1:1)", "defect": "two H in an oxygen vacancy", "series": "Pairs of H in oxygen vacancies in amorphous Ga–Zn oxide (Ga:Zn = 1:1), from site to site", "method": "Plane-wave PAW DFT in our DFT code, at the one k-point (¼, ¼, ¼) and at the film's own fixed lattice. r²SCAN found the structures, with the middle of a smooth cutoff at 330 eV in the searches and then at 540 eV. HSE06, DD-PBE0 and HISS are single points at those structures, at 510 eV. DD-PBE0 has 1/ε∞ = 0.306 of exact exchange, by the film's calculated ε∞, and HISS is a double range-separated hybrid. An even number of electrons was relaxed without spin, and then tested for a lower magnetic state in r²SCAN, but in the hybrids only at saddles with a narrow gap. \"HSE06, relaxed\" is no single point, but has each structure converged again in HSE06. At each charge DFT relaxed starting structures about the site, and for a full shell that stayed there a learned potential proposed more. The lowest form at the site was taken, which needn't be the lowest in the cell. Where hops were searched, it then settled, step by step, into any lower minimum that it reaches with its electrons kept, either over less than 0.2 eV or, if that minimum is no hop away, by a way no higher than its lowest hop. Values are for the settled form unless they say otherwise. At charge 0 only forms with both H on metals were searched, and others may lie lower. At +2, which was searched less widely, the pair is H₂, or one H on metal with a hydroxyl near it. A formation energy has the Fermi level at the conduction edge, counts O from ½O₂ and H from ½H₂ at rest, and has Kumagai and Oba's correction for a charge's images. A level (q/q′) is the Fermi level at which those charges tie. Levels are counted from the same method's conduction edge in the perfect cell, with its atoms at rest, so a negative one is in the gap and a positive one in the band. That edge is at Γ, from a 2×2×2 mesh. Electrons that spread over more than a quarter of the atoms are the band's, and give no value. Atoms' shares and charges, lengths and harmonic wavenumbers are r²SCAN's. A free energy adds the ideal gas and three modes for each atom that comes or goes, and no other change in the film's vibrations or edges. To see whether the glass itself had relaxed, each full shell's form was undone, with any missing O put back in the best of up to 25 holes. A form one hop away wasn't, and may include such a gain. It's the end of one of the lowest few hops, and others may end lower. In, Ga and Zn count as bonded to O within 2.65, 2.35 and 2.5 Å, and to H within 2.45, 2.2 and 2.25. A bond to O is broken or made if it passes that by 0.15 Å on both sides. Coordinates are in Å from the O, the vacant site, the H or the middle of two H.", "film's_making": "The film is modelled by 8 cubic, periodic and stoichiometric cells of 162 atoms, with no surface and no hydrogen of their own. A learned potential cooled each from a melt, at 10 K/ps from 1,900 to 700 K, at no pressure. r²SCAN relaxed the cells to zero pressure, though a cube keeps a shear stress of about 1 GPa, and aged them: it put a vacancy (neutral, and +2) or a proton at each O, or a hydride beside each metal atom, relaxed, undid that and relaxed again, and kept any form that was over 0.04 eV lower with no O–O or metal–metal bond. A wider search can still find lower ones. A sputtered or ALD film isn't made so, and its structure may differ.", "known_errors": "At 34 sites r²SCAN's search was repeated with twice the effort and another seed. Of their 60 forms, 49 kept their energy within 0.05 eV. Seven came out lower, by up to 0.4 eV (about 30% of r²SCAN's gap), and four higher, by up to 0.75. Forms in five compositions were relaxed again in cells eight times as large, in r²SCAN at the lower cutoff and with no new search. Some bare vacancies then gave their electrons to the band, and fell by 0.4 to 1.5 eV (30% of r²SCAN's gap or more), so the small cell can hold forms that a film wouldn't. They were all three neutral ones whose filled level lay within 0.3 eV of the conduction edge, three of 13 from there to 0.7, and seven of nine at +1 within 0.6, but none of 13 deeper forms. With electrons kept at the defect, 39 levels moved by 0.05 eV (root mean square; 4% of that gap), and 81 formation energies by 0.06, but 20 others, in which more than five atoms move over 0.5 Å, by 0.18 (15%). At the same structures, 16 r²SCAN levels differed in VASP by 0.04 eV, and 40 formation energies by 0.07 (root mean squares; 3 and 5% of the gap). From each method's conduction edge, 29 levels lay on average 0.57 eV higher in r²SCAN than in the RPA with G₀W₀'s edge, and 0.40 higher in HSE06 (19 and 14% of G₀W₀'s gap). DD-PBE0's and HISS's differed from the RPA's by 2 and 5% of it (root mean squares), though their gaps are 17% wider.", "lab_check": "We found no measured thermodynamic level or formation energy of this defect in an amorphous film, so those and their trends with composition are unchecked. HSE06's gap of amorphous InGaZnO₄ is 21% under measured ones, and DD-PBE0's and HISS's are 8 to 9% over.", "cell": {"atoms": "Ga36 Zn36 O90", "side_Å": 12.7, "film's_density_g/cm³": 5.17}, "site": "cell 5, site 101 (Ga2Zn), an O that was chosen at random, apart from its cell's others", "that_O_in_the_perfect_film": {"its_metals_(and_how_many_O_each_has)": "Ga at 1.84 Å (4 O), Ga at 1.89 Å (4 O), Zn at 1.91 Å (3 O)", "Bader_charge_e": -1.28, "electron's_potential_energy_over_the_mean_at_O_eV": -0.46}, "cell's_gap_eV": {"r²SCAN": 1.92, "HSE06": 3.17, "DD-PBE0": 4.44, "HISS": 4.1, "HSE06, relaxed": 3.19}, "calculated_static_permittivity_in_the_correction": 10.8, "charges": [{"charge": "+2", "starting_structures": "31", "hydrogen_is": "one H on metal and a hydroxyl", "hydrogen": [{"nearest_O_Å": 2.828, "its_metals": "Ga at 1.66 Å (3 O), Zn at 1.73 Å (3 O)", "other_H_Å": 3.19, "Bader_charge_e": -0.43}, {"nearest_O_Å": 0.967, "next_O_Å": 2.52, "between_those_O_Å": 3.2, "nearest_O's_metals": "Ga at 1.87 Å (4 O), Zn at 2.04 Å (4 O)", "other_H_Å": 3.19, "Bader_charge_e": 0.59}], "from_the_chosen_site_Å": 1.91, "film's_change": {"furthest_move": "Zn by 1.50 Å", "move_over_0.5_Å": "1 Zn, 3 Ga and 1 O", "bonds_broken": "2 Ga–O and 1 Zn–O", "bonds_made": "3 Ga–O and 2 Zn–O"}, "H's_wavenumbers_cm⁻¹": [3743, 1592, 1073, 930, 584, 539], "formation_energy_eV": {"r²SCAN": 3.54, "HSE06": 3.99, "DD-PBE0": 5.09, "HISS": 5.03, "HSE06, relaxed": 3.98}, "of_which_the_images'_correction_in_r²SCAN_eV": 0.53, "to_add_for_a_free_energy_eV": {"for its H, against 0.05 bar of H₂": {"100 °C": 0.75}, "note": "Those two gases can't be in equilibrium together. In H₂, water sets a far lower potential for O, which wasn't calculated."}}, {"charge": "+1", "starting_structures": "2, of which 1 trapped their charge elsewhere in the film and 1 gave electrons to the conduction band", "no_form": "r²SCAN found none here, and the hybrids weren't tried."}, {"charge": "0", "starting_structures": "39", "hydrogen_is": "two H on metals", "hydrogen": [{"nearest_O_Å": 2.867, "its_metals": "Ga at 1.54 Å (3 O)", "other_H_Å": 2.79, "Bader_charge_e": -0.38}, {"nearest_O_Å": 2.673, "its_metals": "Zn at 1.61 Å (3 O), Zn at 1.67 Å (3 O)", "other_H_Å": 2.79, "Bader_charge_e": -0.4}], "from_the_chosen_site_Å": 1.52, "film's_change": {"furthest_move": "Zn by 2.67 Å", "move_over_0.5_Å": "3 Zn, 4 Ga and 5 O", "bonds_broken": "2 Ga–O and 5 Zn–O", "bonds_made": "4 Ga–O and 5 Zn–O"}, "atoms_within_3.5_Å_xyz": "H -0.93 0.54 -0.89; H 0.93 -0.54 0.89; Ga -0.98 1.40 0.39; O 0.63 2.12 0.95; Zn 0.50 -2.07 1.16; O -1.84 0.82 1.92; Zn 2.25 -0.32 1.89; O 0.41 -2.87 -0.60; O -1.43 -2.22 1.89; Zn 1.66 2.98 -0.53", "H's_wavenumbers_cm⁻¹": [1964, 1592, 1301, 626, 564, 502], "formation_energy_eV": {"r²SCAN": 3.33, "HSE06": 3.29, "DD-PBE0": 3.27, "HISS": 3.37, "HSE06, relaxed": 3.29}, "to_add_for_a_free_energy_eV": {"note": "Those two gases can't be in equilibrium together. In H₂, water sets a far lower potential for O, which wasn't calculated."}}], "level_(+2/0)_from_the_conduction_edge_eV": {"r²SCAN": -0.1, "HSE06": -0.35, "DD-PBE0": -0.91, "HISS": -0.83, "HSE06, relaxed": -0.34}, "stable_charge_at_the_conduction_edge,_before_any_hop": {"r²SCAN": "0", "HSE06": "0", "DD-PBE0": "0", "HISS": "0", "HSE06, relaxed": "0"}, "those_methods_agree_on_it": true, "formation_energy_of_this_site's_vacancy_with_no_H,_before_any_settling_elsewhere,_by_charge_eV": {"+2": {"r²SCAN": 4.68, "HSE06": 5.14, "DD-PBE0": 6.25, "HISS": 6.21, "HSE06, relaxed": 5.17}, "0": {"r²SCAN": 3.82, "HSE06": 3.7, "DD-PBE0": 3.82, "HISS": 4.12, "HSE06, relaxed": 3.7}}, "energy_of_filling_it_from_H₂,_for_each_H,_with_electrons_at_the_conduction_edge_eV": {"from charge 0 to 0": {"r²SCAN": -0.24, "HSE06": -0.21, "DD-PBE0": -0.27, "HISS": -0.38, "HSE06, relaxed": -0.2}, "from charge +2 to 0": {"r²SCAN": -0.67, "HSE06": -0.93, "DD-PBE0": -1.49, "HISS": -1.42, "HSE06, relaxed": -0.94}}, "notes": ["At charge +2, the film doesn't go back once the defect is undone, but in r²SCAN stays 0.37 eV over where it began.", "At charge 0, the film doesn't go back once the defect is undone, but in r²SCAN stays 0.75 eV over where it began."], "note_on_the_runs": "A run of rough relaxations has up to four, with the time of all and the steps of the longest.", "run_times": ["rough r²SCAN relaxations of a search, in our DFT code, 36 runs (162 to 163 atoms): 54 to 1,857 s each on 4 vCPUs (AMD EPYC, Intel Xeon).", "relaxations with a learned potential, and not DFT, 2 runs (163 atoms): 3 to 4 s each on one shared H100.", "r²SCAN relaxation and single point, in our DFT code, 5 runs (162 to 163 atoms): 152 to 201 s each on 8 vCPUs (AMD EPYC).", "single points in HSE06, DD-PBE0, HISS, with the search for lower states, in our DFT code, 3 runs (162 to 163 atoms): 36 to 48 s each on one H100.", "HSE06 relaxation and single point, in our DFT code, 3 runs (162 to 163 atoms): 20 to 22 s each on one H100.", "r²SCAN force constants by finite differences, in our DFT code, 3 runs (162 to 163 atoms): 264 to 836 s each on 8 vCPUs (AMD EPYC, Intel Xeon).", "the molecule O₂ in each method, in our DFT code (2 atoms): 79 s on one H200.", "the molecule H₂ in each method, in our DFT code (2 atoms): 50 s on one H200.", "single points in r²SCAN, HSE06, DD-PBE0, HISS, with the search for lower states, in our DFT code (162 atoms): 117 s on one H100.", "single points in HSE06, with the search for lower states, in our DFT code (162 atoms): 39 s on one H100."]}